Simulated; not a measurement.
{"series": "The ions of Hf(NMe2)2X, in the gas", "what_changes": "the ligand X", "about": "These values are gathered from the members' own records, and the series may have further members that aren't given here. A pair of members is compared in the methods that have both. The methods disagree on it if two put it in opposite orders, each by more than any stated margin, and it's otherwise too close to tell if one is within that margin. Signs are counted likewise. A percentage is null where the mean size is within the margin. Agreement between methods doesn't show that they're right.", "quantities": [{"quantity": "the vertical ionisation energy, in eV", "methods_and_checks": ["Single points in PySCF, in a triple-zeta basis with diffuse functions (quadruple zeta for CCSD(T)), on ωB97X-D3(BJ) structures, with a shared spin–orbit shift and, unless the value is vertical, zero-point energy. A member may never have been made. The check that follows covers only the members that are marked as within it. On 24 measured vertical ionisation energies of transition metals' compounds (d⁰ and d¹⁰ halides and oxides, metallocenes and two carbonyls), ωB97M-V is off by a mean of 0.22 eV (2.3%), which passes the limit of 5% that was set beforehand, as do its trends."], "members": [{"member": "HfCp(NMe2)2 (X = Cp)", "ωB97M-V": 5.42, "PBE0-D3(BJ)": 5.45, "r²SCAN-D4": 5.53, "B2GP-PLYP-D3(BJ)": 5.36}, {"member": "Hf(MeCp)(NMe2)2 (X = MeCp, methylcyclopentadienyl)", "ωB97M-V": 5.38, "PBE0-D3(BJ)": 5.4, "r²SCAN-D4": 5.48, "B2GP-PLYP-D3(BJ)": 5.32}, {"member": "Hf(EtCp)(NMe2)2 (X = EtCp, ethylcyclopentadienyl)", "ωB97M-V": 5.33, "PBE0-D3(BJ)": 5.34, "r²SCAN-D4": 5.43, "B2GP-PLYP-D3(BJ)": 5.27}, {"member": "HfH(NMe2)2 (X = H)", "ωB97M-V": 5.89, "PBE0-D3(BJ)": 5.91, "r²SCAN-D4": 5.99, "B2GP-PLYP-D3(BJ)": 5.82, "CCSD(T)": 5.86}, {"member": "HfMe(NMe2)2 (X = Me)", "ωB97M-V": 5.77, "PBE0-D3(BJ)": 5.78, "r²SCAN-D4": 5.86, "B2GP-PLYP-D3(BJ)": 5.71}, {"member": "HfEt(NMe2)2 (X = Et)", "ωB97M-V": 5.72, "PBE0-D3(BJ)": 5.73, "r²SCAN-D4": 5.81, "B2GP-PLYP-D3(BJ)": 5.66}, {"member": "HfF(NMe2)2 (X = F)", "ωB97M-V": 6.14, "PBE0-D3(BJ)": 6.18, "r²SCAN-D4": 6.24, "B2GP-PLYP-D3(BJ)": 6.09}, {"member": "HfCl(NMe2)2 (X = Cl)", "ωB97M-V": 6.15, "PBE0-D3(BJ)": 6.17, "r²SCAN-D4": 6.22, "B2GP-PLYP-D3(BJ)": 6.08}, {"member": "HfBr(NMe2)2 (X = Br)", "ωB97M-V": 6.14, "PBE0-D3(BJ)": 6.14, "r²SCAN-D4": 6.2, "B2GP-PLYP-D3(BJ)": 6.05}, {"member": "HfI(NMe2)2 (X = I)", "ωB97M-V": 6.1, "PBE0-D3(BJ)": 6.08, "r²SCAN-D4": 6.14, "B2GP-PLYP-D3(BJ)": 5.99}, {"member": "Hf(NH2)(NMe2)2 (X = NH2, amido)", "ωB97M-V": 5.56, "PBE0-D3(BJ)": 5.59, "r²SCAN-D4": 5.66, "B2GP-PLYP-D3(BJ)": 5.51}, {"member": "Hf(NMe2)3 (X = NMe2, dimethylamido)", "ωB97M-V": 5.41, "PBE0-D3(BJ)": 5.42, "r²SCAN-D4": 5.45, "B2GP-PLYP-D3(BJ)": 5.33}, {"member": "Hf(NMe2)2(NEtMe) (X = NEtMe, ethylmethylamido)", "ωB97M-V": 5.38, "PBE0-D3(BJ)": 5.39, "r²SCAN-D4": 5.42, "B2GP-PLYP-D3(BJ)": 5.3}, {"member": "Hf(NMe2)2(OH) (X = OH, hydroxo)", "ωB97M-V": 5.77, "PBE0-D3(BJ)": 5.81, "r²SCAN-D4": 5.87, "B2GP-PLYP-D3(BJ)": 5.72}, {"member": "Hf(NMe2)2(OMe) (X = OMe, methoxo)", "ωB97M-V": 5.69, "PBE0-D3(BJ)": 5.72, "r²SCAN-D4": 5.79, "B2GP-PLYP-D3(BJ)": 5.62}, {"member": "Hf(NMe2)2(OEt) (X = OEt, ethoxo)", "ωB97M-V": 5.66, "PBE0-D3(BJ)": 5.68, "r²SCAN-D4": 5.75, "B2GP-PLYP-D3(BJ)": 5.59}, {"member": "Hf(NMe2)2(OiPr) (X = OiPr, isopropoxo)", "ωB97M-V": 5.63, "PBE0-D3(BJ)": 5.65, "r²SCAN-D4": 5.73, "B2GP-PLYP-D3(BJ)": 5.56}], "agreement": {"margin": 0.05, "all methods": {"on_each_member's_sign": {"agree": 17, "disagree": 0}, "on_each_pair's_order": {"agree": 113, "disagree": 0, "too_close_to_tell": 23}}, "PBE0-D3(BJ) against ωB97M-V": {"on_each_member's_sign": {"agree": 17, "disagree": 0}, "on_each_pair's_order": {"agree": 115, "disagree": 0, "too_close_to_tell": 21}, "mean_difference": 0.0176, "mean_absolute_difference_as_percent_of_the_mean_size": 0.4, "mean_absolute_difference_in_changes_between_members_as_percent_of_their_mean_size": 4.9}, "r²SCAN-D4 against ωB97M-V": {"on_each_member's_sign": {"agree": 17, "disagree": 0}, "on_each_pair's_order": {"agree": 115, "disagree": 0, "too_close_to_tell": 21}, "mean_difference": 0.0841, "mean_absolute_difference_as_percent_of_the_mean_size": 1.5, "mean_absolute_difference_in_changes_between_members_as_percent_of_their_mean_size": 7.6}, "B2GP-PLYP-D3(BJ) against ωB97M-V": {"on_each_member's_sign": {"agree": 17, "disagree": 0}, "on_each_pair's_order": {"agree": 115, "disagree": 0, "too_close_to_tell": 21}, "mean_difference": -0.0682, "mean_absolute_difference_as_percent_of_the_mean_size": 1.2, "mean_absolute_difference_in_changes_between_members_as_percent_of_their_mean_size": 5.0}}}, {"quantity": "the adiabatic ionisation energy, in eV", "methods_and_checks": ["Single points in PySCF, in a triple-zeta basis with diffuse functions (quadruple zeta for CCSD(T)), on ωB97X-D3(BJ) structures, with a shared spin–orbit shift and, unless the value is vertical, zero-point energy. A member may never have been made. Each ion has the lowest form that any start reached. Other isomers weren't searched for, and may lie lower. The check that follows covers only the members that are marked as within it. On 23 measured adiabatic ionisation energies of transition metals' compounds (small oxides, carbonyls, Cp compounds and three monofluorides), ωB97M-V is off by a mean of 0.22 eV (2.9%), which passes the limit of 5% that was set beforehand, as do its trends."], "members": [{"member": "HfCp(NMe2)2 (X = Cp)", "ωB97M-V": 5.22, "PBE0-D3(BJ)": 5.22, "r²SCAN-D4": 5.27, "B2GP-PLYP-D3(BJ)": 5.16}, {"member": "Hf(MeCp)(NMe2)2 (X = MeCp, methylcyclopentadienyl)", "ωB97M-V": 5.16, "PBE0-D3(BJ)": 5.15, "r²SCAN-D4": 5.2, "B2GP-PLYP-D3(BJ)": 5.1}, {"member": "Hf(EtCp)(NMe2)2 (X = EtCp, ethylcyclopentadienyl)", "note": "Hf(EtCp)(NMe2)2⁺ has 1 new Hf–C contact at a bonding distance (2.71 Å). So this value isn't comparable with an intact ion's.", "ωB97M-V": 4.87, "PBE0-D3(BJ)": 4.89, "r²SCAN-D4": 4.91, "B2GP-PLYP-D3(BJ)": 4.81}, {"member": "HfH(NMe2)2 (X = H)", "ωB97M-V": 5.71, "PBE0-D3(BJ)": 5.72, "r²SCAN-D4": 5.79, "B2GP-PLYP-D3(BJ)": 5.66, "CCSD(T)": 5.73}, {"member": "HfMe(NMe2)2 (X = Me)", "ωB97M-V": 5.55, "PBE0-D3(BJ)": 5.56, "r²SCAN-D4": 5.59, "B2GP-PLYP-D3(BJ)": 5.5}, {"member": "HfEt(NMe2)2 (X = Et)", "note": "HfEt(NMe2)2⁺ has 1 new Hf–C contact at a bonding distance (2.53 Å) and 1 new Hf–H contact at a bonding distance (2.13 Å). So this value isn't comparable with an intact ion's.", "ωB97M-V": 5.26, "PBE0-D3(BJ)": 5.29, "r²SCAN-D4": 5.33, "B2GP-PLYP-D3(BJ)": 5.23}, {"member": "HfF(NMe2)2 (X = F)", "ωB97M-V": 5.96, "PBE0-D3(BJ)": 5.98, "r²SCAN-D4": 6.02, "B2GP-PLYP-D3(BJ)": 5.92}, {"member": "HfCl(NMe2)2 (X = Cl)", "ωB97M-V": 5.97, "PBE0-D3(BJ)": 5.97, "r²SCAN-D4": 5.99, "B2GP-PLYP-D3(BJ)": 5.91}, {"member": "HfBr(NMe2)2 (X = Br)", "ωB97M-V": 5.96, "PBE0-D3(BJ)": 5.95, "r²SCAN-D4": 5.97, "B2GP-PLYP-D3(BJ)": 5.88}, {"member": "HfI(NMe2)2 (X = I)", "ωB97M-V": 5.94, "PBE0-D3(BJ)": 5.92, "r²SCAN-D4": 5.94, "B2GP-PLYP-D3(BJ)": 5.83}, {"member": "Hf(NH2)(NMe2)2 (X = NH2, amido)", "ωB97M-V": 5.41, "PBE0-D3(BJ)": 5.43, "r²SCAN-D4": 5.47, "B2GP-PLYP-D3(BJ)": 5.37}, {"member": "Hf(NMe2)3 (X = NMe2, dimethylamido)", "ωB97M-V": 5.23, "PBE0-D3(BJ)": 5.24, "r²SCAN-D4": 5.25, "B2GP-PLYP-D3(BJ)": 5.17}, {"member": "Hf(NMe2)2(NEtMe) (X = NEtMe, ethylmethylamido)", "ωB97M-V": 5.19, "PBE0-D3(BJ)": 5.19, "r²SCAN-D4": 5.2, "B2GP-PLYP-D3(BJ)": 5.12}, {"member": "Hf(NMe2)2(OH) (X = OH, hydroxo)", "ωB97M-V": 5.55, "PBE0-D3(BJ)": 5.57, "r²SCAN-D4": 5.59, "B2GP-PLYP-D3(BJ)": 5.51}, {"member": "Hf(NMe2)2(OMe) (X = OMe, methoxo)", "ωB97M-V": 5.45, "PBE0-D3(BJ)": 5.47, "r²SCAN-D4": 5.48, "B2GP-PLYP-D3(BJ)": 5.39}, {"member": "Hf(NMe2)2(OEt) (X = OEt, ethoxo)", "ωB97M-V": 5.4, "PBE0-D3(BJ)": 5.42, "r²SCAN-D4": 5.43, "B2GP-PLYP-D3(BJ)": 5.34}, {"member": "Hf(NMe2)2(OiPr) (X = OiPr, isopropoxo)", "ωB97M-V": 5.38, "PBE0-D3(BJ)": 5.39, "r²SCAN-D4": 5.4, "B2GP-PLYP-D3(BJ)": 5.31}], "agreement": {"margin": 0.05, "all methods": {"on_each_member's_sign": {"agree": 17, "disagree": 0}, "on_each_pair's_order": {"agree": 117, "disagree": 0, "too_close_to_tell": 19}}, "PBE0-D3(BJ) against ωB97M-V": {"on_each_member's_sign": {"agree": 17, "disagree": 0}, "on_each_pair's_order": {"agree": 118, "disagree": 0, "too_close_to_tell": 18}, "mean_difference": 0.00882, "mean_absolute_difference_as_percent_of_the_mean_size": 0.2, "mean_absolute_difference_in_changes_between_members_as_percent_of_their_mean_size": 4.1}, "r²SCAN-D4 against ωB97M-V": {"on_each_member's_sign": {"agree": 17, "disagree": 0}, "on_each_pair's_order": {"agree": 117, "disagree": 0, "too_close_to_tell": 19}, "mean_difference": 0.0365, "mean_absolute_difference_as_percent_of_the_mean_size": 0.7, "mean_absolute_difference_in_changes_between_members_as_percent_of_their_mean_size": 6.9}, "B2GP-PLYP-D3(BJ) against ωB97M-V": {"on_each_member's_sign": {"agree": 17, "disagree": 0}, "on_each_pair's_order": {"agree": 118, "disagree": 0, "too_close_to_tell": 18}, "mean_difference": -0.0588, "mean_absolute_difference_as_percent_of_the_mean_size": 1.1, "mean_absolute_difference_in_changes_between_members_as_percent_of_their_mean_size": 5.1}}}, {"quantity": "the adiabatic electron affinity, in eV", "methods_and_checks": ["Single points in PySCF, in a triple-zeta basis with diffuse functions (quadruple zeta for CCSD(T)), on ωB97X-D3(BJ) structures, with a shared spin–orbit shift and, unless the value is vertical, zero-point energy. A member may never have been made. Each ion has the lowest form that any start reached. Other isomers weren't searched for, and may lie lower. The check that follows covers only the members that are marked as within it. On 36 measured adiabatic electron affinities of transition metals' compounds (mostly oxides and carbonyls, with only two halides), ωB97M-V is off by a mean of 0.20 eV (9.8%), which passes the limit of 12% that was set beforehand, as do its trends."], "members": [{"member": "HfCp(NMe2)2 (X = Cp)", "note": "In ωB97M-V the anion lies above the neutral and a free electron, so it's at best metastable. HfCp(NMe2)2⁻ holds its electron so weakly that more diffuse functions might bind it markedly more.", "ωB97M-V": -0.02, "PBE0-D3(BJ)": 0.01, "r²SCAN-D4": 0.03, "B2GP-PLYP-D3(BJ)": 0.12}, {"member": "Hf(MeCp)(NMe2)2 (X = MeCp, methylcyclopentadienyl)", "note": "Hf(MeCp)(NMe2)2⁻ holds its electron so weakly that more diffuse functions might bind it markedly more.", "ωB97M-V": 0.01, "PBE0-D3(BJ)": 0.03, "r²SCAN-D4": 0.06, "B2GP-PLYP-D3(BJ)": 0.14}, {"member": "Hf(EtCp)(NMe2)2 (X = EtCp, ethylcyclopentadienyl)", "note": "Hf(EtCp)(NMe2)2⁻ holds its electron so weakly that more diffuse functions might bind it markedly more.", "ωB97M-V": 0.02, "PBE0-D3(BJ)": 0.07, "r²SCAN-D4": 0.1, "B2GP-PLYP-D3(BJ)": 0.19}, {"member": "HfH(NMe2)2 (X = H)", "ωB97M-V": 0.05, "PBE0-D3(BJ)": -0.02, "r²SCAN-D4": 0.01, "B2GP-PLYP-D3(BJ)": 0.09, "CCSD(T)": 0.25}, {"member": "HfMe(NMe2)2 (X = Me)", "ωB97M-V": 0.17, "PBE0-D3(BJ)": 0.12, "r²SCAN-D4": 0.09, "B2GP-PLYP-D3(BJ)": 0.25}, {"member": "HfEt(NMe2)2 (X = Et)", "note": "HfEt(NMe2)2⁻ holds its electron so weakly that more diffuse functions might bind it markedly more.", "ωB97M-V": 0.18, "PBE0-D3(BJ)": 0.16, "r²SCAN-D4": 0.14, "B2GP-PLYP-D3(BJ)": 0.3}, {"member": "HfF(NMe2)2 (X = F)", "ωB97M-V": 0.37, "PBE0-D3(BJ)": 0.29, "r²SCAN-D4": 0.24, "B2GP-PLYP-D3(BJ)": 0.4}, {"member": "HfCl(NMe2)2 (X = Cl)", "ωB97M-V": 0.46, "PBE0-D3(BJ)": 0.35, "r²SCAN-D4": 0.3, "B2GP-PLYP-D3(BJ)": 0.48}, {"member": "HfBr(NMe2)2 (X = Br)", "ωB97M-V": 0.5, "PBE0-D3(BJ)": 0.39, "r²SCAN-D4": 0.33, "B2GP-PLYP-D3(BJ)": 0.51}, {"member": "HfI(NMe2)2 (X = I)", "ωB97M-V": 0.53, "PBE0-D3(BJ)": 0.42, "r²SCAN-D4": 0.37, "B2GP-PLYP-D3(BJ)": 0.54}, {"member": "Hf(NH2)(NMe2)2 (X = NH2, amido)", "ωB97M-V": 0.17, "PBE0-D3(BJ)": 0.1, "r²SCAN-D4": 0.06, "B2GP-PLYP-D3(BJ)": 0.25}, {"member": "Hf(NMe2)3 (X = NMe2, dimethylamido)", "note": "Hf(NMe2)3⁻ holds its electron so weakly that more diffuse functions might bind it markedly more.", "ωB97M-V": 0.11, "PBE0-D3(BJ)": 0.1, "r²SCAN-D4": 0.08, "B2GP-PLYP-D3(BJ)": 0.21}, {"member": "Hf(NMe2)2(NEtMe) (X = NEtMe, ethylmethylamido)", "note": "Hf(NMe2)2(NEtMe)⁻ holds its electron so weakly that more diffuse functions might bind it markedly more.", "ωB97M-V": 0.12, "PBE0-D3(BJ)": 0.08, "r²SCAN-D4": 0.07, "B2GP-PLYP-D3(BJ)": 0.2}, {"member": "Hf(NMe2)2(OH) (X = OH, hydroxo)", "ωB97M-V": 0.26, "PBE0-D3(BJ)": 0.22, "r²SCAN-D4": 0.18, "B2GP-PLYP-D3(BJ)": 0.3}, {"member": "Hf(NMe2)2(OMe) (X = OMe, methoxo)", "ωB97M-V": 0.2, "PBE0-D3(BJ)": 0.13, "r²SCAN-D4": 0.08, "B2GP-PLYP-D3(BJ)": 0.24}, {"member": "Hf(NMe2)2(OEt) (X = OEt, ethoxo)", "ωB97M-V": 0.2, "PBE0-D3(BJ)": 0.12, "r²SCAN-D4": 0.09, "B2GP-PLYP-D3(BJ)": 0.24}, {"member": "Hf(NMe2)2(OiPr) (X = OiPr, isopropoxo)", "ωB97M-V": 0.2, "PBE0-D3(BJ)": 0.11, "r²SCAN-D4": 0.08, "B2GP-PLYP-D3(BJ)": 0.23}], "agreement": {"margin": 0.05, "all methods": {"on_each_member's_sign": {"agree": 13, "disagree": 0, "too_close_to_tell": 4}, "on_each_pair's_order": {"agree": 78, "disagree": 0, "too_close_to_tell": 58}}, "PBE0-D3(BJ) against ωB97M-V": {"on_each_member's_sign": {"agree": 13, "disagree": 0, "too_close_to_tell": 4}, "on_each_pair's_order": {"agree": 95, "disagree": 0, "too_close_to_tell": 41}, "mean_difference": -0.05, "mean_absolute_difference_as_percent_of_the_mean_size": 29.4, "mean_absolute_difference_in_changes_between_members_as_percent_of_their_mean_size": 29.8}, "r²SCAN-D4 against ωB97M-V": {"on_each_member's_sign": {"agree": 13, "disagree": 0, "too_close_to_tell": 4}, "on_each_pair's_order": {"agree": 80, "disagree": 0, "too_close_to_tell": 56}, "mean_difference": -0.0718, "mean_absolute_difference_as_percent_of_the_mean_size": 44.3, "mean_absolute_difference_in_changes_between_members_as_percent_of_their_mean_size": 45.7}, "B2GP-PLYP-D3(BJ) against ωB97M-V": {"on_each_member's_sign": {"agree": 13, "disagree": 0, "too_close_to_tell": 4}, "on_each_pair's_order": {"agree": 94, "disagree": 0, "too_close_to_tell": 42}, "mean_difference": 0.0682, "mean_absolute_difference_as_percent_of_the_mean_size": 32.5, "mean_absolute_difference_in_changes_between_members_as_percent_of_their_mean_size": 29.4}}}, {"quantity": "the peak of the total cross section for ionisation by electrons, in Å²", "methods_and_checks": ["The binary-encounter-Bethe (BEB) model, on PySCF's Hartree–Fock orbitals with its threshold moved to DFT's ionisation energy, or on G₀W₀'s levels from ωB97X-D3(BJ). Both have core potentials beyond Ne. On 1 measured peak cross section of a transition metal's compound, BEB on Hartree–Fock's levels is off by 0.30 Å² (2.0%), but that is too few to judge."], "members": [{"member": "HfCp(NMe2)2 (X = Cp)", "BEB on Hartree–Fock's levels": 31.3, "BEB on G₀W₀'s levels": 36.0}, {"member": "Hf(MeCp)(NMe2)2 (X = MeCp, methylcyclopentadienyl)", "BEB on Hartree–Fock's levels": 33.9, "BEB on G₀W₀'s levels": 39.0}, {"member": "Hf(EtCp)(NMe2)2 (X = EtCp, ethylcyclopentadienyl)", "BEB on Hartree–Fock's levels": 36.4, "BEB on G₀W₀'s levels": 42.0}, {"member": "HfH(NMe2)2 (X = H)", "BEB on Hartree–Fock's levels": 20.8, "BEB on G₀W₀'s levels": 23.6}, {"member": "HfMe(NMe2)2 (X = Me)", "BEB on Hartree–Fock's levels": 23.6, "BEB on G₀W₀'s levels": 26.9}, {"member": "HfEt(NMe2)2 (X = Et)", "BEB on Hartree–Fock's levels": 26.3, "BEB on G₀W₀'s levels": 30.0}, {"member": "HfF(NMe2)2 (X = F)", "BEB on Hartree–Fock's levels": 20.4, "BEB on G₀W₀'s levels": 23.4}, {"member": "HfCl(NMe2)2 (X = Cl)", "BEB on Hartree–Fock's levels": 22.9, "BEB on G₀W₀'s levels": 26.1}, {"member": "HfBr(NMe2)2 (X = Br)", "BEB on Hartree–Fock's levels": 23.8, "BEB on G₀W₀'s levels": 27.0}, {"member": "HfI(NMe2)2 (X = I)", "BEB on Hartree–Fock's levels": 25.1, "BEB on G₀W₀'s levels": 28.3}, {"member": "Hf(NH2)(NMe2)2 (X = NH2, amido)", "BEB on Hartree–Fock's levels": 23.1, "BEB on G₀W₀'s levels": 26.4}, {"member": "Hf(NMe2)3 (X = NMe2, dimethylamido)", "BEB on Hartree–Fock's levels": 28.1, "BEB on G₀W₀'s levels": 32.3}, {"member": "Hf(NMe2)2(NEtMe) (X = NEtMe, ethylmethylamido)", "BEB on Hartree–Fock's levels": 30.6, "BEB on G₀W₀'s levels": 35.2}, {"member": "Hf(NMe2)2(OH) (X = OH, hydroxo)", "BEB on Hartree–Fock's levels": 22.0, "BEB on G₀W₀'s levels": 25.3}, {"member": "Hf(NMe2)2(OMe) (X = OMe, methoxo)", "BEB on Hartree–Fock's levels": 24.6, "BEB on G₀W₀'s levels": 28.2}, {"member": "Hf(NMe2)2(OEt) (X = OEt, ethoxo)", "BEB on Hartree–Fock's levels": 27.1, "BEB on G₀W₀'s levels": 31.1}, {"member": "Hf(NMe2)2(OiPr) (X = OiPr, isopropoxo)", "BEB on Hartree–Fock's levels": 29.5, "BEB on G₀W₀'s levels": 34.0}], "agreement": {"BEB on G₀W₀'s levels against BEB on Hartree–Fock's levels": {"on_each_member's_sign": {"agree": 17, "disagree": 0}, "on_each_pair's_order": {"agree": 136, "disagree": 0}, "mean_difference": 3.84, "mean_absolute_difference_as_percent_of_the_mean_size": 14.5, "mean_absolute_difference_in_changes_between_members_as_percent_of_their_mean_size": 17.4}}}, {"quantity": "the mean static electronic polarisability, in Å³", "methods_and_checks": ["ωB97M-V without its VV10 term, in PySCF, with all electrons in x2c-TZVPPall and diffuse functions. The polarisability is the electronic part alone, from the dipole in small static fields. The check that follows covers only the members that are marked as within it. On 16 measured polarisabilities (of hydrides, halides, three metallocenes and OsO4), ωB97M-V is off by a mean of 0.31 Å³ (3.6%), which passes the limit of 6% that was set beforehand, as do its trends."], "members": [{"member": "HfCp(NMe2)2 (X = Cp)", "ωB97M-V": 25.2}, {"member": "Hf(MeCp)(NMe2)2 (X = MeCp, methylcyclopentadienyl)", "ωB97M-V": 27.0}, {"member": "Hf(EtCp)(NMe2)2 (X = EtCp, ethylcyclopentadienyl)", "ωB97M-V": 28.8}, {"member": "HfH(NMe2)2 (X = H)", "ωB97M-V": 19.3}, {"member": "HfMe(NMe2)2 (X = Me)", "ωB97M-V": 20.9}, {"member": "HfEt(NMe2)2 (X = Et)", "ωB97M-V": 22.8}, {"member": "HfF(NMe2)2 (X = F)", "ωB97M-V": 18.3}, {"member": "HfCl(NMe2)2 (X = Cl)", "ωB97M-V": 20.2}, {"member": "HfBr(NMe2)2 (X = Br)", "ωB97M-V": 21.3}, {"member": "HfI(NMe2)2 (X = I)", "ωB97M-V": 23.2}, {"member": "Hf(NH2)(NMe2)2 (X = NH2, amido)", "ωB97M-V": 20.2}, {"member": "Hf(NMe2)3 (X = NMe2, dimethylamido)", "ωB97M-V": 24.3}, {"member": "Hf(NMe2)2(NEtMe) (X = NEtMe, ethylmethylamido)", "ωB97M-V": 26.1}, {"member": "Hf(NMe2)2(OH) (X = OH, hydroxo)", "ωB97M-V": 19.3}, {"member": "Hf(NMe2)2(OMe) (X = OMe, methoxo)", "ωB97M-V": 21.5}, {"member": "Hf(NMe2)2(OEt) (X = OEt, ethoxo)", "ωB97M-V": 23.3}, {"member": "Hf(NMe2)2(OiPr) (X = OiPr, isopropoxo)", "ωB97M-V": 25.0}]}]}